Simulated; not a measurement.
{"material": "amorphous Si₄₀As₂₄Se₃₆", "family": "infrared chalcogenide glasses", "design": {"base": "Se", "second": "Si", "second_percent": 40, "third": "As", "third_percent": 24, "fourth": null, "fourth_percent": 0}, "nominal_atomic_percent": {"As": 24.0, "Se": 36.0, "Si": 40.0}, "method": "A learned potential (a NEP) cooled 6 melts of about 100 atoms (starting temperature 1200 K) at 0.7 K/ps, under 0.3 GPa, and another, PET-MAD, annealed them. r²SCAN+rVV10 then relaxed each glass's atoms and volume at 0 K. The melts were cooled under a load, which was chosen to bring six trial glasses near their measured densities. So fast a quench leaves more disorder than a real glass has, and the composition may really crystallise or unmix. VASP then calculated the cells in r²SCAN+rVV10 at one k-point, without spin. A cell counts as relaxed if no force is over 0.15 eV/Å. A learned potential proposes how the ions follow a strain or a field, and directions in which it slides are pinned. That can leave one cell's modulus a fifth too high. The moduli are Voigt's averages, an upper bound. Neighbours are counted within 0.4 Å of the sum of their covalent radii but not across four-membered rings, and their means are over the atoms. The mean bond length averages each kind of bond's median. The formation energy is from the elements' crystals and molecules, whose runs had their own cutoff and k-meshes, with no correction. The electrons' responses are plain r²SCAN's. The spectrum is of independent electrons on a finer mesh, with the empty bands raised by HSE06's shift. Tauc's line is fitted where α is 100,000 to 400,000 per cm. The index is at 1550 nm, from that spectrum alone. The index leaves out the defects' absorption, below the Tauc gap or under 0.25 eV in r²SCAN. A nearly gapless cell's index can be a fifth from the others'.", "check_against_measurements": {"summary": "Against measurements on chalcogenide films and glasses, this method's mean error, and its root-mean-square error in a change, were: density 3% low and 4% (32 cases, and 1 with no value); Young's modulus 14% low and 20% (32 cases); index 7% high and 11% (18 cases); dielectric constant κ 4% high and 24% (8 cases, and 2 with no value); Tauc gap 22% low and 29% (27 cases). Over amorphous materials of all sorts, they were 1% high and 2% for 50 bond lengths, and 1% high and 13% for 53 coordination numbers. Between like materials the Tauc gap did no better than predicting no change. There were too few cases to judge dielectric constant κ. No formation energy or thermal conductivity was compared.", "properties": {"density": {"bar": "met", "least_change_taken_as_resolved": "10%"}, "Young's modulus": {"bar": "missed, with an error in a change of 20%, against a bar of 13% and 44% for predicting no change", "least_change_taken_as_resolved": "22%"}, "refractive index": {"bar": "missed, with an error in a change of 11%, against a bar of 3.5% and 22% for predicting no change", "least_change_taken_as_resolved": "13%"}, "mean bond length": {"bar": "missed, with an error in a change of 2.7% among films, against a bar of 2% and 22% for predicting no change", "least_change_taken_as_resolved": "4%"}, "mean coordination number": {"bar": "missed, with an error in a change of 13% (15% among films), against a bar of 10% and 69% for predicting no change", "least_change_taken_as_resolved": "17%"}}, "failed": {"Tauc gap, between like materials": "an error in a change of 29%, against a bar of 9% and 24% for predicting no change"}}, "remarks": ["Tauc's line is fitted to the cells' mean r²SCAN spectrum of independent electrons, raised by that much, where α is 100,000 to 400,000 cm⁻¹."], "density_g_per_cm3": {"mean": 3.57, "standard_error": 0.032, "cells": 6}, "youngs_modulus_gpa": {"mean": 33.354, "standard_error": 1.604, "cells": 6}, "refractive_index": {"mean": 2.764, "standard_error": 0.036, "cells": 4}, "static_dielectric_constant": {"mean": 9.075, "standard_error": 0.302, "cells": 4}, "tauc_gap_ev": {"mean": 1.738, "standard_error": 0.084, "cells": 4}, "mean_coordination": {"mean": 3.033, "standard_error": 0.007, "cells": 6}, "mean_bond_length_angstrom": {"mean": 2.356, "standard_error": 0.002, "cells": 6}, "formation_energy_ev_per_atom": {"mean": -0.155, "standard_error": 0.006, "cells": 6}, "reuss_lower_bound_on_youngs_modulus_gpa": 31.356, "neighbours": {"As": {"As": {"number": 0.778, "median_distance_angstrom": 2.488}, "Se": {"number": 0.188, "median_distance_angstrom": 2.424}, "Si": {"number": 2.014, "median_distance_angstrom": 2.397}}, "Se": {"As": {"number": 0.125, "median_distance_angstrom": 2.424}, "Si": {"number": 1.889, "median_distance_angstrom": 2.305}}, "Si": {"As": {"number": 1.208, "median_distance_angstrom": 2.397}, "Se": {"number": 1.7, "median_distance_angstrom": 2.305}, "Si": {"number": 1.075, "median_distance_angstrom": 2.354}}}, "spectrum": {"note": "Near and below the gap it includes the defect states that so fast a quench leaves.", "photon_energy_ev": [0.7, 1.2, 1.7, 2.2, 2.7, 3.2, 3.7, 4.2, 4.7], "epsilon_2": [0.0, 0.369, 1.024, 1.435, 3.219, 5.346, 7.362, 9.039, 10.459]}, "notes_on_the_results": {"remarks": ["HSE06's highest filled and lowest empty levels at Γ, which may be a defect's, lie 1.12, 1.04, 1.59, 1.33 eV apart in the cells. It puts the six levels on each side of the gap 0.46 eV further apart, on average, than r²SCAN does.", "The cells' own indices are 2.719, 2.841, 2.689, 2.806, and those cells' mean density is 3.601 g/cm³."]}, "run_times": ["melt and quench on a learned NEP in LAMMPS, and an anneal on PET-MAD-S 1.6, 6 runs (100 atoms): 1,174 to 1,411 s each on 4 vCPUs (AMD EPYC).", "r²SCAN+rVV10 relaxation in VASP, 6 runs (100 atoms): 239 to 1,836 s each on 16 vCPUs (AMD EPYC, Intel Xeon).", "r²SCAN response to a field in VASP, 4 runs (100 atoms): 1,547 to 1,639 s each on 16 vCPUs (AMD EPYC).", "r²SCAN+rVV10 force constants in VASP, 4 runs (100 atoms): 443 to 770 s each on 16 vCPUs (AMD EPYC, Intel Xeon).", "r²SCAN+rVV10 elastic constants in VASP, 6 runs (100 atoms): 708 to 1,262 s each on 16 vCPUs (AMD EPYC, Intel Xeon).", "HSE06 levels in VASP, 4 runs (100 atoms): 86 to 174 s each on 16 vCPUs (AMD EPYC, Intel Xeon).", "r²SCAN optical spectrum in VASP, 4 runs (100 atoms): 341 to 521 s each on 16 vCPUs (AMD EPYC, Intel Xeon)."]}